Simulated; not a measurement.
{"formula": "KAgCoBr5", "space_group": "C2/c", "property": "magnetic ground state among collinear orders", "method": {"name": "r²SCAN+U+rVV10 (U = 2.3 eV on Co)", "program": "dft", "known_error": "On oxides and halides with a U in our tests, it told rightly whether a magnet has a net moment or is an antiferromagnet in 158 of 184, missed measured ordered moments by 0.3 μB on average, and gave an order to 10 of 11 that really have none. Its competing phases and elements may have used any of our builds. Put on one zero, their energies agreed within 0.13 meV per atom in nine of ten, but about one magnetic run in fifty ended in another state."}, "notes": ["The moments are spins alone, and a site's is that within a sphere whose radius is about 0.4 of its atom's shortest bond.", "A label such as Br2 counts that element's sites, in the structure's order.", "In our tests on five chlorides and bromides, the gap in r²SCAN with a U was up to 1.5 eV too narrow."], "caution": "Some of these results are doubtful; see the notes after them.", "structure": {"cell": {"a": 9.365, "b": 11.828, "c": 9.307, "beta": 110.7}, "sites": [["K", "4e", 0, 0.3657, 0.25], ["Ag", "4a", 0, 0, 0], ["Co", "4e", 0, 0.6952, 0.25], ["Br", "4e", 0, 0.0866, 0.25], ["Br", "8f", 0.133, 0.1938, 0.6173], ["Br", "8f", 0.174, 0.4152, 0.953]], "relaxed_in": "r²SCAN+U+rVV10 (U = 2.3 eV on Co)", "starting_structure": "a calculated one from the Alexandria database"}, "values": {"magnetic_order": "antiferromagnetic", "kind_of_order_is_decided_in_this_method": true, "net_moment_μB_per_formula_unit": 0.0, "site_moments_μB": {"Ag": [0.14, -0.14], "Co": [2.59, -2.59], "Br2": [0.07, -0.07, 0.02, -0.02], "Br3": [0.04, -0.04]}, "list_of_orders": [{"order": "the ground state's order (spins opposed in none of the Co–Co pairs at 5.46 Å and all at 6.56 Å)", "energy_meV_per_magnetic_atom": -7.4}, {"order": "spins opposed in half of the Co–Co pairs at 5.46 Å and all at 6.56 Å", "energy_meV_per_magnetic_atom": -5.5}, {"order": "spins opposed in all of the Co–Co pairs at 5.46 Å and all at 6.56 Å", "energy_meV_per_magnetic_atom": -5.4}, {"order": "parallel spins", "energy_meV_per_magnetic_atom": -3.8}]}, "ground_state": {"method": "r²SCAN+U+rVV10", "program": "dft", "energy_above_hull_meV_per_atom": 48}, "notes_on_the_results": {"notes": ["By their coarse meshes of k-points, the list's energies can be several meV off.", "Spins are parallel out to 5.46 Å, and opposed in all of the Co–Co pairs at 6.56 Å and in all at 7.54 Å. The spins form alternating (1 0 −1) layers, 3.8 Å apart.", "This is the lowest state found from 12 collinear starts. The list's distances and energies, per Co, are from rougher runs with fewer k-points, on the structure relaxed from parallel spins. With the full k-points, and relaxed only where that promised a gain, this state lies 2.5 meV per Co below parallel spins. Relaxing this order promised next to no gain, so its structure is the one to which the parallel start relaxed. The list leaves out further states, from −1.5 up.", "The electrons with a U may settle in several states, and this is the lowest that a search found in this cell."]}}